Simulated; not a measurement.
{"formula": "CaNbAl11", "space_group": "C2/m", "property": "electric field gradients and quadrupole couplings", "method": {"name": "r²SCAN", "program": "dft", "known_error": "In our tests on 74 crystals, 83 quadrupole couplings of various elements lay typically 10% from the measured ones, and within 25% four times in five, though small ones can be far off."}, "notes": ["The gradients are for atoms at rest. Vzz is the tensor's principal value of largest size. A coupling is the size of eQVzz/h, for the isotope's tabulated quadrupole moment Q (Stone, IAEA, INDC(NDS)-0833, 2021). A site's number counts its element's sites in the structure's order."], "caution": "Some of these results are doubtful; see the notes after them.", "values": {"sites": {"Ca": {"Vzz_1e21_V_per_m2": -3.0, "asymmetry": 0.13, "isotope": "43Ca", "quadrupole_coupling_size_MHz": 2.96, "highest_NQR_line_MHz": 0.633}, "Nb": {"Vzz_1e21_V_per_m2": 3.5, "asymmetry": 0.29, "isotope": "93Nb", "quadrupole_coupling_size_MHz": 27.1, "highest_NQR_line_MHz": 4.48}, "Al1": {"Vzz_1e21_V_per_m2": -4.3, "asymmetry": 0.03, "Vzz_axis": "along a (towards a neighbouring Nb)", "isotope": "27Al", "quadrupole_coupling_size_MHz": 15.2, "highest_NQR_line_MHz": 4.57}, "Al2": {"Vzz_1e21_V_per_m2": -1.06, "asymmetry": 0.89, "Vzz_axis": "towards a neighbouring Al", "isotope": "27Al", "quadrupole_coupling_size_MHz": 3.77, "highest_NQR_line_MHz": 1.02}, "Al3": {"Vzz_1e21_V_per_m2": -2.41, "asymmetry": 0.74, "Vzz_axis": "towards a neighbouring Nb", "isotope": "27Al", "quadrupole_coupling_size_MHz": 8.55, "highest_NQR_line_MHz": 2.36}, "Al4": {"Vzz_1e21_V_per_m2": -2.41, "asymmetry": 0.55, "Vzz_axis": "at 48° to its shortest bond (to Al)", "isotope": "27Al", "quadrupole_coupling_size_MHz": 8.54, "highest_NQR_line_MHz": 2.43}}}, "structure": {"cell": {"a": 5.33, "b": 13.194, "c": 7.018, "beta": 110.93}, "sites": [["Ca", "2a", 0, 0, 0], ["Nb", "2c", 0, 0, 0.5], ["Al", "2d", 0, 0.5, 0.5], ["Al", "4e", 0.25, 0.25, 0], ["Al", "8j", 0.1163, 0.3884, 0.2195], ["Al", "8j", 0.1644, 0.1753, 0.3586]], "relaxed_in": "r²SCAN", "starting_structure": "a calculated one from the Alexandria database"}, "ground_state": {"method": "r²SCAN", "program": "dft", "energy_above_hull_meV_per_atom": 70, "magnetic_order": "none"}, "notes_on_the_results": {"notes": ["By Löwdin's projections, Al1's p orbital along the axis of Vzz holds 0.83 electrons, and the two across it 0.66 each on average; Al3's p orbital along the axis of Vzz holds 0.77 electrons, and the two across it 0.69 each on average; Al4's p orbital along the axis of Vzz holds 0.77 electrons, and the two across it 0.63 each on average. These counts move charge from anions to cations, so they compare only between sites with like neighbours, and to about 0.03 electron. In our tests an imbalance of under 0.2 electron followed the gradient poorly.", "At Ca and Nb, a coarser mesh of k-points may change the gradient by up to a quarter, or by 0.04 × 10²¹ V/m² where it is small.", "Where the asymmetry is near 1, Vzz's sign and axis say little."]}, "run_times": {"this_property": ["r²SCAN single point with electric field gradients, 2 runs (13 atoms): 7 s (384 k-points) and 14 s (864 k-points) on 16 vCPUs (AMD EPYC).", "r²SCAN single point (13 atoms, 384 k-points): 11 s on 16 vCPUs (AMD EPYC).", "Together these used 8.5 vCPU-minutes."]}}